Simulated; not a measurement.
{"material": "amorphous La₀.₈Si₀.₂O₁.₆ on monolayer WS₂", "family": "amorphous insulators on monolayer channels", "design": {"channel": "WS2", "host": "La", "guest": "Si", "share": 0.2, "nitrogen": 0}, "what": "one periodic stack of amorphous La₀.₈Si₀.₂O₁.₆ and monolayer WS₂, with two interfaces", "formula": "La32W12H8O68S24Si8", "method": "A stack is periodic, with one perfect trigonal prismatic sheet of 12 formula units between the two faces of a film of the insulator. The film was melted and quenched alone by the learned potential PET-MAD, with every mass set to 25 u, and four hydrogens on each face, which extra anions balance (two H₂O in an oxide). Restraints kept it within 21 Å, the anions apart, and each hydrogen on an anion near its face. That potential, with D3's dispersion, laid the sheet on the film and set the stack's height. Then r²SCAN+rVV10 relaxed its atoms for up to about eight steps at Γ, and r²SCAN at one other k-point lined up the sheet and the film's middle by the potentials at their atoms. The insulator's edges are medians over 6 cells of the glass alone, which PET-MAD quenched and r²SCAN relaxed. They are from PBE0 with 1/ε∞ of exact exchange, in one snapshot of PET-MAD's zero-point and 300 K vibrations. The sheet is cut from the 2H crystal, as r²SCAN+rVV10 relaxes that. Its edges are the free sheet's in HSE06, each moved as spin–orbit coupling moves r²SCAN's. The code is our DFT code, but for the crystal, the spin–orbit shifts and the glass's ε∞, which are VASP's.", "check_against_measurements": {"summary": "This method failed its check, against 20 barriers for holes by photoemission on MoS₂ and WS₂ of one or more layers. A change of insulator was 1.31 eV off (root mean square), where 0.5 was allowed and predicting no change gives 1.28. The values were 1.0 eV off, and the worst, one each of TiO₂ and ZnO, 2.5 eV. Three changes of channel on silica were 0.95 eV off, against 0.57. Six conduction edges by internal photoemission were from 0.4 eV too low to 1.4 eV too high. These figures are from before hydrogen was tethered to the anions in the melt. The channel's gap, which the barrier for electrons subtracts, is unchecked, as are the density, the permittivity and the bonds.", "properties": {}}, "caveats": ["The barriers rest on the dipoles of the film's faces, which the potential and the assumed amount of hydrogen set, and the standard errors leave that out. The potential feels no long-range field, and nothing keeps a film unpolarised. So a stack's barriers are for the film's middle, between faces whose own can differ by 2 eV. An insulator that is grown on a sheet may meet it quite differently, and its screening of the sheet's gap isn't included.", "A stack has a gap if r²SCAN gives it over 0.3 eV at its one k-point. The others are averaged in, and the mean is unsound if they are the majority.", "By our own rule, a cell is partly crystallised if its cations' strongest Bragg peak is over half a perfect crystal's. Glassy ones have 0.15 to 0.4 of it, and some lie between.", "The hybrid's gaps of these glasses can miss those of real films by about 2 eV either way. Silica's is 9.9 eV against a measured 8.9 (Afanas'ev and Stesmans, 2000).", "The quick quench leaves defects in some films, such as molecules of water, or silicon with under four anions."], "this_stack": {"electron_barrier_ev": 3.718, "hole_barrier_ev": 0.025, "r2scan_gap_at_one_k_point_ev": 1.2}, "mean_of_all_stacks": {"electron_barrier_ev": 3.402, "hole_barrier_ev": 0.341, "percent_with_a_gap": 100.0}, "partly_crystallised": false, "strongest_bragg_peak_of_the_cations": 0.231, "closest_pair_across_without_hydrogen": {"atoms": "S–O", "angstrom": 2.93}, "hydrogens_on_no_anion": 0, "oxygens_with_two_or_more_hydrogens": 0, "silicons_with_under_four_anions": 0, "quench_ps": 14.7, "structure_from_learned_potential": {"lattice_angstrom": [[10.97, 0.0, 0.0], [-5.485, 9.5, 0.0], [0.0, 0.0, 24.196]], "sites_fractional": [["W", 0.1847, 0.6739, 0.0622], ["S", 0.8522, 0.3415, 0.9981], ["S", 0.8494, 0.3385, 0.1261], ["W", 0.3514, 0.0057, 0.0601], ["S", 0.0172, 0.6716, 0.998], ["S", 0.0181, 0.6749, 0.1268], ["W", 0.1852, 0.176, 0.0597], ["S", 0.8501, 0.8388, 0.9974], ["S", 0.8526, 0.8416, 0.1268], ["W", 0.351, 0.5061, 0.0619], ["S", 0.0158, 0.1736, 0.996], ["S", 0.0188, 0.1726, 0.1252], ["W", 0.5174, 0.8405, 0.0622], ["S", 0.1836, 0.5067, 0.9974], ["S", 0.1844, 0.5063, 0.1266], ["W", 0.518, 0.3417, 0.0607], ["S", 0.1843, 0.0068, 0.9965], ["S", 0.187, 0.0118, 0.1231], ["W", 0.6843, 0.6738, 0.0627], ["S", 0.3523, 0.3419, 0.9957], ["S", 0.3514, 0.3388, 0.1253], ["W", 0.8498, 0.0063, 0.0613], ["S", 0.5174, 0.6732, 0.9983], ["S", 0.5171, 0.673, 0.1272], ["W", 0.6852, 0.1718, 0.061], ["S", 0.3505, 0.8382, 0.9967], ["S", 0.351, 0.8424, 0.1264], ["W", 0.8513, 0.5077, 0.0626], ["S", 0.5191, 0.1738, 0.9965], ["S", 0.5182, 0.1735, 0.1238], ["W", 0.0175, 0.8396, 0.0616], ["S", 0.6862, 0.5088, 0.9974], ["S", 0.6834, 0.5066, 0.1266], ["W", 0.018, 0.3398, 0.0619], ["S", 0.6829, 0.0048, 0.9965], ["S", 0.6847, 0.0075, 0.1265], ["O", 0.1506, 0.4155, 0.8087], ["Si", 0.8624, 0.889, 0.7651], ["O", 0.4344, 0.9869, 0.8607], ["O", 0.6454, 0.064, 0.7043], ["La", 0.0919, 0.2292, 0.435], ["La", 0.4523, 0.8344, 0.3396], ["O", 0.6105, 0.231, 0.7741], ["La", 0.7839, 0.6602, 0.8694], ["Si", 0.6794, 0.1052, 0.4024], ["O", 0.7037, 0.0054, 0.3598], ["O", 0.0393, 0.2026, 0.5343], ["O", 0.4659, 0.6928, 0.6848], ["O", 0.2681, 0.3872, 0.3744], ["O", 0.9943, 0.7788, 0.5452], ["La", 0.4374, 0.1922, 0.3946], ["Si", 0.727, 0.2177, 0.736], ["O", 0.2719, 0.6697, 0.2892], ["O", 0.3247, 0.6693, 0.4208], ["O", 0.8201, 0.8628, 0.5899], ["O", 0.5114, 0.014, 0.4177], ["O", 0.6914, 0.2429, 0.3696], ["La", 0.4036, 0.1992, 0.7182], ["O", 0.863, 0.6979, 0.4347], ["O", 0.0784, 0.5999, 0.4751], ["La", 0.909, 0.5813, 0.718], ["Si", 0.0157, 0.2446, 0.5958], ["La", 0.1936, 0.9354, 0.8179], ["O", 0.0585, 0.4074, 0.5992], ["La", 0.1055, 0.8884, 0.4658], ["O", 0.7852, 0.3378, 0.6888], ["La", 0.0368, 0.0436, 0.2736], ["O", 0.061, 0.4915, 0.3754], ["O", 0.9141, 0.9539, 0.703], ["O", 0.7878, 0.5263, 0.6069], ["O", 0.8041, 0.464, 0.8789], ["O", 0.394, 0.0115, 0.6277], ["La", 0.4021, 0.3167, 0.5369], ["O", 0.6362, 0.7771, 0.4745], ["O", 0.2998, 0.0807, 0.3255], ["La", 0.4679, 0.5409, 0.4207], ["O", 0.1138, 0.2187, 0.64], ["La", 0.3063, 0.4943, 0.6366], ["O", 0.6903, 0.8141, 0.7611], ["O", 0.2362, 0.2594, 0.2507], ["O", 0.8376, 0.5162, 0.3204], ["O", 0.9399, 0.2045, 0.2563], ["O", 0.8818, 0.7955, 0.3018], ["La", 0.1851, 0.4269, 0.2953], ["O", 0.4943, 0.1474, 0.5352], ["O", 0.1592, 0.9057, 0.2373], ["O", 0.334, 0.6879, 0.7862], ["O", 0.604, 0.4416, 0.4818], ["O", 0.049, 0.5872, 0.7993], ["La", 0.0562, 0.6123, 0.5745], ["Si", 0.6388, 0.4882, 0.6379], ["La", 0.4175, 0.7524, 0.5174], ["O", 0.1493, 0.5356, 0.7102], ["O", 0.9537, 0.9787, 0.4622], ["O", 0.2846, 0.6788, 0.5993], ["O", 0.3394, 0.9714, 0.7464], ["La", 0.9388, 0.3693, 0.8646], ["O", 0.5376, 0.0444, 0.2627], ["La", 0.4872, 0.5805, 0.7714], ["La", 0.7494, 0.6667, 0.5268], ["O", 0.2336, 0.0653, 0.564], ["La", 0.6528, 0.1819, 0.6091], ["O", 0.5585, 0.5514, 0.6005], ["La", 0.7675, 0.2894, 0.276], ["O", 0.5792, 0.4373, 0.3682], ["O", 0.7328, 0.1735, 0.88], ["La", 0.3254, 0.8068, 0.6883], ["O", 0.0755, 0.7481, 0.6609], ["La", 0.8055, 0.4739, 0.4154], ["O", 0.6041, 0.3476, 0.248], ["La", 0.6661, 0.5657, 0.2898], ["La", 0.7944, 0.0078, 0.5197], ["La", 0.6525, 0.9827, 0.8272], ["O", 0.2874, 0.8761, 0.5259], ["Si", 0.1752, 0.5591, 0.7772], ["La", 0.0425, 0.936, 0.6239], ["La", 0.0666, 0.6994, 0.2979], ["O", 0.6713, 0.5457, 0.701], ["O", 0.9084, 0.0153, 0.809], ["O", 0.1651, 0.7674, 0.3881], ["Si", 0.3531, 0.0179, 0.5629], ["O", 0.3361, 0.3828, 0.7188], ["O", 0.8489, 0.1431, 0.6093], ["O", 0.1843, 0.0965, 0.7551], ["O", 0.9981, 0.4851, 0.2432], ["O", 0.8519, 0.2302, 0.7754], ["O", 0.9092, 0.7724, 0.7809], ["O", 0.0046, 0.089, 0.3573], ["O", 0.6215, 0.7699, 0.8711], ["O", 0.2741, 0.1806, 0.4559], ["O", 0.5294, 0.3169, 0.6334], ["O", 0.59, 0.9342, 0.5766], ["O", 0.3188, 0.163, 0.8636], ["La", 0.3798, 0.1596, 0.2412], ["Si", 0.1585, 0.6253, 0.4156], ["La", 0.0748, 0.2191, 0.7424], ["O", 0.7938, 0.1658, 0.4521], ["O", 0.5697, 0.6968, 0.3431], ["La", 0.5715, 0.2703, 0.8669], ["O", 0.0253, 0.8211, 0.8906], ["O", 0.3586, 0.4984, 0.5132], ["O", 0.5771, 0.479, 0.8331], ["La", 0.8071, 0.863, 0.3845], ["La", 0.6812, 0.8769, 0.6587], ["H", 0.0379, 0.4965, 0.2068], ["H", 0.1303, 0.8682, 0.2006], ["H", 0.9618, 0.2277, 0.2177], ["H", 0.546, 0.0004, 0.2295], ["H", 0.4174, 0.9535, 0.8984], ["H", 0.0569, 0.8693, 0.9253], ["H", 0.2758, 0.2207, 0.862], ["H", 0.5644, 0.7385, 0.904]]}, "structure_after_r2scan": {"lattice_angstrom": [[10.97, 0.0, 0.0], [-5.485, 9.5, 0.0], [0.0, 0.0, 24.196]], "sites_fractional": [["W", 0.1856, 0.6811, 0.0633], ["S", 0.8537, 0.3491, 0.998], ["S", 0.8501, 0.3459, 0.1273], ["W", 0.3532, 0.0144, 0.0614], ["S", 0.0196, 0.6804, 0.9981], ["S", 0.0196, 0.6827, 0.1282], ["W", 0.1878, 0.1834, 0.0612], ["S", 0.8523, 0.8472, 0.9979], ["S", 0.854, 0.8494, 0.1274], ["W", 0.353, 0.5138, 0.0634], ["S", 0.019, 0.1823, 0.9968], ["S", 0.0211, 0.1802, 0.1264], ["W", 0.5194, 0.8481, 0.0631], ["S", 0.1861, 0.5146, 0.9984], ["S", 0.1861, 0.5139, 0.1281], ["W", 0.5196, 0.3492, 0.0623], ["S", 0.1863, 0.0148, 0.9969], ["S", 0.1891, 0.0187, 0.1254], ["W", 0.686, 0.6815, 0.0632], ["S", 0.3543, 0.3505, 0.9968], ["S", 0.3532, 0.3466, 0.1278], ["W", 0.8523, 0.0147, 0.0619], ["S", 0.5184, 0.6805, 0.999], ["S", 0.5197, 0.6814, 0.1285], ["W", 0.6863, 0.1802, 0.0619], ["S", 0.352, 0.8457, 0.9977], ["S", 0.3525, 0.8493, 0.1277], ["W", 0.8532, 0.5153, 0.0632], ["S", 0.5205, 0.1819, 0.9974], ["S", 0.5189, 0.1811, 0.1264], ["W", 0.0202, 0.8483, 0.0622], ["S", 0.6876, 0.5166, 0.9978], ["S", 0.6855, 0.5144, 0.128], ["W", 0.0189, 0.3475, 0.063], ["S", 0.6848, 0.0129, 0.9971], ["S", 0.6869, 0.015, 0.1275], ["O", 0.153, 0.4184, 0.8075], ["Si", 0.8732, 0.8919, 0.7645], ["O", 0.4423, 0.9849, 0.8608], ["O", 0.6419, 0.0579, 0.7045], ["La", 0.0868, 0.2163, 0.4289], ["La", 0.4349, 0.8289, 0.3398], ["O", 0.6148, 0.2288, 0.7752], ["La", 0.7885, 0.6596, 0.8624], ["Si", 0.6932, 0.0889, 0.3957], ["O", 0.6958, 0.9984, 0.3431], ["O", 0.0421, 0.208, 0.5306], ["O", 0.4719, 0.6959, 0.6845], ["O", 0.2537, 0.3877, 0.3673], ["O", 0.9904, 0.7716, 0.5439], ["La", 0.4656, 0.1819, 0.4195], ["Si", 0.7278, 0.2123, 0.7359], ["O", 0.2584, 0.6646, 0.2855], ["O", 0.3114, 0.6538, 0.422], ["O", 0.8237, 0.8623, 0.5891], ["O", 0.5411, 0.9916, 0.4262], ["O", 0.6938, 0.2315, 0.3741], ["La", 0.4086, 0.2021, 0.7187], ["O", 0.8586, 0.6935, 0.4305], ["O", 0.0596, 0.5887, 0.4718], ["La", 0.9188, 0.5796, 0.7149], ["Si", 0.0227, 0.2473, 0.5934], ["La", 0.1978, 0.9339, 0.8185], ["O", 0.0643, 0.4097, 0.599], ["La", 0.095, 0.8673, 0.4623], ["O", 0.7888, 0.3317, 0.6889], ["La", 0.9794, 0.0237, 0.2637], ["O", 0.0474, 0.4807, 0.3731], ["O", 0.9241, 0.9626, 0.7031], ["O", 0.7979, 0.5261, 0.6116], ["O", 0.8068, 0.4652, 0.8814], ["O", 0.3875, 0.0113, 0.6235], ["La", 0.4022, 0.321, 0.5423], ["O", 0.6452, 0.7771, 0.475], ["O", 0.3452, 0.0575, 0.3456], ["La", 0.449, 0.5154, 0.4211], ["O", 0.1253, 0.2212, 0.6356], ["La", 0.3151, 0.5043, 0.6319], ["O", 0.7, 0.8087, 0.7617], ["O", 0.1985, 0.2306, 0.2504], ["O", 0.8233, 0.5062, 0.3205], ["O", 0.9075, 0.202, 0.247], ["O", 0.857, 0.7814, 0.298], ["La", 0.1631, 0.4192, 0.2932], ["O", 0.4927, 0.1444, 0.5299], ["O", 0.1376, 0.9127, 0.243], ["O", 0.3416, 0.6907, 0.7882], ["O", 0.6134, 0.4306, 0.486], ["O", 0.056, 0.5945, 0.8015], ["La", 0.0606, 0.6132, 0.5736], ["Si", 0.646, 0.4834, 0.6409], ["La", 0.4294, 0.7612, 0.5135], ["O", 0.1528, 0.5453, 0.7109], ["O", 0.9636, 0.9752, 0.4604], ["O", 0.2907, 0.687, 0.5975], ["O", 0.3368, 0.972, 0.7456], ["La", 0.9414, 0.369, 0.8612], ["O", 0.517, 0.0344, 0.2577], ["La", 0.4869, 0.5779, 0.7681], ["La", 0.7439, 0.6593, 0.5278], ["O", 0.2309, 0.0635, 0.5564], ["La", 0.6521, 0.1755, 0.6087], ["O", 0.5683, 0.5507, 0.6046], ["La", 0.7426, 0.2804, 0.2771], ["O", 0.5657, 0.4129, 0.3715], ["O", 0.7411, 0.1715, 0.8834], ["La", 0.3319, 0.8122, 0.6858], ["O", 0.0815, 0.7524, 0.6588], ["La", 0.8075, 0.4711, 0.416], ["O", 0.5838, 0.3416, 0.2458], ["La", 0.6464, 0.5546, 0.2945], ["La", 0.8029, 0.0073, 0.5194], ["La", 0.6648, 0.9816, 0.8278], ["O", 0.2882, 0.8751, 0.5204], ["Si", 0.1815, 0.5662, 0.7779], ["La", 0.0479, 0.9361, 0.6208], ["La", 0.0472, 0.6925, 0.2978], ["O", 0.6718, 0.5325, 0.7052], ["O", 0.9122, 0.0108, 0.8114], ["O", 0.1589, 0.7549, 0.3851], ["Si", 0.3504, 0.0161, 0.5581], ["O", 0.3386, 0.3828, 0.7164], ["O", 0.8564, 0.1447, 0.6084], ["O", 0.1943, 0.1071, 0.7614], ["O", 0.9763, 0.4835, 0.2393], ["O", 0.8515, 0.2213, 0.7758], ["O", 0.9262, 0.7785, 0.7784], ["O", 0.9994, 0.0695, 0.35], ["O", 0.6413, 0.7782, 0.8792], ["O", 0.3054, 0.2384, 0.455], ["O", 0.5356, 0.3125, 0.6333], ["O", 0.5959, 0.9399, 0.5771], ["O", 0.3207, 0.1571, 0.8721], ["La", 0.3584, 0.1474, 0.2644], ["Si", 0.1472, 0.6119, 0.414], ["La", 0.0844, 0.2245, 0.7396], ["O", 0.8261, 0.1384, 0.4365], ["O", 0.5552, 0.6833, 0.3471], ["La", 0.5748, 0.2685, 0.8664], ["O", 0.025, 0.8287, 0.8967], ["O", 0.3781, 0.518, 0.522], ["O", 0.5757, 0.4753, 0.8342], ["La", 0.7959, 0.8547, 0.3856], ["La", 0.6889, 0.8786, 0.6586], ["H", 0.0338, 0.5065, 0.2067], ["H", 0.1328, 0.8887, 0.2045], ["H", 0.9453, 0.2521, 0.2127], ["H", 0.5364, 0.9924, 0.2264], ["H", 0.4236, 0.9526, 0.8987], ["H", 0.0315, 0.9134, 0.9113], ["H", 0.2823, 0.2184, 0.8665], ["H", 0.5551, 0.7255, 0.8998]]}, "definitions": "The barrier for holes is the channel's valence edge less the insulator's, and that for electrons is the insulator's conduction edge less the channel's. By our own rule, the glass's valence edge passes over one filled level for every 20 anions, which in oxides usually puts it 0.2 to 0.7 eV under the highest, and with nitrogen can put it further. Its conduction edge passes over up to as many empty levels that are spread over fewer than ten atoms.", "run_times": ["r²SCAN and HSE06 on the channel in our DFT code, 2 runs (3 to 12 atoms): 22 to 28 s each on 16 vCPUs (AMD EPYC, Intel Xeon).", "melt, quench and vibrations of the glass with PET-MAD, 6 runs (91 atoms): 763 to 1,144 s each on 4 vCPUs (Intel Xeon).", "r²SCAN relaxation of the glass in our DFT code, 6 runs (91 atoms): 180 to 575 s each on 16 vCPUs (AMD EPYC, Intel Xeon).", "levels of the glass in our DFT code, once with HSE06 and twice with dielectric-dependent PBE0, 6 runs (91 atoms): 192 to 446 s each on 16 vCPUs (AMD EPYC, Intel Xeon).", "melt and quench of the film with PET-MAD, 16 runs (116 atoms): 871 to 2,004 s each on 4 vCPUs (AMD EPYC, Intel Xeon).", "relaxation of the sheet on the film with PET-MAD and D3, 16 runs (152 atoms): 375 to 626 s each on 4 vCPUs (AMD EPYC).", "r²SCAN+rVV10 relaxation of the stack in our DFT code, 16 runs (152 atoms): 110 to 312 s each on 16 vCPUs (AMD EPYC, Intel Xeon)."]}